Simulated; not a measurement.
{"step": "Si3H8* → SiH3SiH2* + SiH3*", "covered_by": "PF3*, 3 in the cell, or 3.1 a nm²", "face": "CsCl-type RuSi(110)", "about": "Part of a network of reactions for the thermal atomic layer deposition of RuSi on itself. The slab was cut from the crystal at rev-vdW-DF2's lattice (a = 2.931 Å), and is 6.3 Å thick, with its lowest 50% of atoms held and Ru and Si outermost. In rev-vdW-DF2 it had the lowest surface energy of 8 endings of 5 low-index faces that aren't polar, each in its smallest cell, at chemical potentials midway between those of the film's equilibria with its two neighbouring solids. In rev-vdW-DF2's tests of this slab with Cl, CO and an adatom, a finer k-mesh than the energies' moved an energy of adsorption by up to 0.03 eV (1.5%), a wider cell (where the site was the same) by 0.02 eV (1.1%), and more held layers by 0.04 eV (2.2%), where the percentages are of those energies' mean size. The film is taken to be this form of the crystal, though it may grow in another, or be amorphous.", "method": "Plane-wave PAW DFT in our DFT code. rev-vdW-DF2 made the structures and vibrations, from starts that learned potentials proposed, and r²SCAN+rVV10, optB88-vdW and RPBE are single points on those structures. optB88-vdW is close kin to rev-vdW-DF2, so their agreement shows little. RPBE has no dispersion, so it binds large fragments too weakly, to the slab and to each other. A star marks what is adsorbed. Energies are electronic, with no zero-point energy unless they say so. PET-MAD ran with D3 dispersion. The slab is Ru32Si32, with its lowest 32 atoms held, in a cell of 0.97 nm² by 25 Å, with a dipole correction. Its k-mesh is 2×2 shifted for structures and 3×3 for energies, which are extrapolated from a Gaussian smearing of 0.2 eV. Each energy had a search for lower electronic states. rev-vdW-DF2's also tested for a magnet, and the other methods have spin only where it found one. In a bond or a structure the slab's atoms are marked (s) and the layer's (l), and z is from the slab's highest atom under the layer alone. Atoms count as bonded within 1.22 times the sum of their covalent radii plus 0.1 Å, and hollows of different stacking aren't told apart. Wavenumbers are with the slab held still, so by the reduced mass the stretch of a bond to one of its atoms is too low, by up to about half where that atom is much the lighter. The layer is held still too, so the stretch of a heavy atom's bond to one of its light atoms can be several times too low. The layer's copies are spectators, and whatever the equation names is added to them. Every structure has that same count, which stay whole on the slab but are arranged anew, and its energy is taken against the layer alone, as its own search arranged it, which needn't be the lowest way. What is added can squeeze the spectators into the rest of a small cell, which can cost more than on a wide face at this coverage. Only a metal atom that is added, bare or in a complex, may bond to spectators, and not if one of its ligands is their like. Any other bond to one counts as another species, and so as another step. Whether such a layer would form, or last at a process's temperature, isn't tested here. Each reactant and product is at its lowest found, in a cell of its own with the whole layer. But Si3H8* was sought by landing the free molecule, so a lower form may lie behind a barrier. A path may pass through such a form, and the values still count from the given one.", "the_layer_alone_in_rev-vdW-DF2": {"copies_by_their_bonds": {"P to 1 Ru": 3}}, "search": "The learned potential PET-MAD began 18 scans and 40 guesses with the bonds half made, tried tops in 112 further arrangements of the spectators, and refined the lowest. A further search put DFT's top on the clean face among the spectators. DFT tried only the lowest few paths, and a lower one may exist. Moves between sites, of the spectators too, are taken to be faster than the step.", "known_errors": ["Against 15 barriers of small molecules on Ru, Rh, Ir and NiAl, derived from measurements (three are those of functionals that match molecular beams, one of them RPBE), the mean absolute error was 0.41 eV (46% of the mean size) in rev-vdW-DF2, 0.50 (55%) in r²SCAN+rVV10, 0.35 (39%) in optB88-vdW and 0.16 (18%) in RPBE. On average rev-vdW-DF2 put the 7 from the gas 0.56 eV (77%) too low, the 5 splittings on the surface 0.29 eV (31%) too low and the 3 recombinations 0.28 eV (22%) too high. In rev-vdW-DF2, 29 differences between them of over 0.2 eV (0.87 on average) were 58% off, and 86% had the right sign. So rev-vdW-DF2 missed our pass mark (0.2 eV and 25%, with differences under 50% off and 85% right in sign). RPBE met it. Trends between faces are barely tested. No measured case had a halogen, a precursor or a large ligand, or was on Mo or a silicide.", "That check is of clean faces. Among spectators only two values were checked, water's binding among O on Ru and CO's barrier to burning among O on Rh (with 0.44 of a layer, against the measured 0.5), and the mean absolute error was 0.18 eV (20% of the mean size) in rev-vdW-DF2, 0.33 (37%) in r²SCAN+rVV10, 0.18 (21%) in optB88-vdW and 0.27 (30%) in RPBE. These are too few for a pass.", "A lower arrangement may exist. A fragment that is no step's reactant has seldom had such a start.", "Of 161 random states and tops on covered faces, a search twice as long from another seed found one lower by over 0.1 eV for 29 (18%), by 1.12 eV at most, and only a higher one for 25. It found one for 1 of the 2 that had none.", "In 14 random cases with no spin in the narrower cells, VASP's r²SCAN+rVV10 gave the saddles' heights over their two ends within 0.008 eV of this program's on average (1.0% of their mean size), and 0.04 eV at worst."], "outcome": "The top is a saddle that was converged on DFT's forces, with a negative curvature along its mode. DFT relaxations from its two sides gave the structures before and after it. Those could stop at 0.05 eV/Å, so either may be a shelf and no true minimum.", "top_above_the_reactants_eV": {"covered": {"rev-vdW-DF2": 1.04, "r²SCAN+rVV10": 1.1, "optB88-vdW": 1.04, "RPBE": 1.02, "range": "0.08 eV, 8% of their mean size (0.06 eV without RPBE)"}, "clean": {"rev-vdW-DF2": 1.17, "r²SCAN+rVV10": 1.36, "optB88-vdW": 1.05, "RPBE": 1.13}}, "top_above_the_free_molecule_eV": {"covered": {"rev-vdW-DF2": -1.24, "r²SCAN+rVV10": -1.52, "optB88-vdW": -1.06, "RPBE": 0.72, "range": "2.24 eV, 197% of their mean size (0.46 eV without RPBE)", "signs": "differ, but only by RPBE's"}, "clean": {"rev-vdW-DF2": -2.69, "r²SCAN+rVV10": -2.87, "optB88-vdW": -2.43, "RPBE": -1.23}}, "top_above_the_products_eV": {"covered": {"rev-vdW-DF2": 2.13, "r²SCAN+rVV10": 2.14, "optB88-vdW": 2.0, "RPBE": 2.08, "range": "0.14 eV, 7% of their mean size (0.14 eV without RPBE)"}, "clean": {"rev-vdW-DF2": 1.19, "r²SCAN+rVV10": 1.32, "optB88-vdW": 1.09, "RPBE": 1.22}}, "rise_of_the_top_from_the_clean_face_eV": {"rev-vdW-DF2": 1.45, "r²SCAN+rVV10": 1.36, "optB88-vdW": 1.37, "RPBE": 1.95, "range": "0.59 eV, 38% of their mean size (0.09 eV without RPBE)", "signs": "agree"}, "entrance": "PET-MAD pressed the molecule through the layer onto the slab and lifted it off in several ways, and DFT relaxed only the highest point of the lowest one or two, with the height of its centre held and springs that keep its bonds from stretching far, which can raise it. A point whose layer then moved by over 0.8 Å is passed over, so the easiest way in may be lower. It lay 4.7 Å from the slab, and at -0.23 eV against the free molecule in rev-vdW-DF2. So no clear barrier over the gas was seen, but the potential may hide one further in.", "rates": {"about": "By transition-state theory, at kT/h over the highest in free energy of the top and the two sides, with no tunnelling, diffusion or count of equivalent paths. Where two fragments meet, a constant is per site, and is to be multiplied by both coverages. The adsorbate's atoms vibrate harmonically on a rigid slab, with imaginary modes and those under 50 cm⁻¹ raised to that, which understates the entropy of what is loosely bound. They leave out the layer's own vibrations and the entropy of its arrangements.", "°C": [200, 300, 400], "forward": {"rev-vdW-DF2_zero_point_change_to_the_top_eV": -0.01, "rev-vdW-DF2_prefactor_over_the_top_at_300_°C_per_s": "2.1e+12", "log10_rate_constant_per_s": {"rev-vdW-DF2": [1.3, 3.2, 4.6], "r²SCAN+rVV10": [0.7, 2.7, 4.2], "optB88-vdW": [1.3, 3.3, 4.6], "RPBE": [1.5, 3.4, 4.7], "range": [0.8, 0.7, 0.5], "range_without_RPBE": [0.6, 0.6, 0.4]}}, "backward": {"rev-vdW-DF2_zero_point_change_to_the_top_eV": 0.01, "rev-vdW-DF2_prefactor_over_the_top_at_300_°C_per_s": "1.0e+13", "log10_rate_constant_per_s": {"rev-vdW-DF2": [-9.7, -5.7, -2.9], "r²SCAN+rVV10": [-9.9, -5.9, -3.0], "optB88-vdW": [-8.4, -4.6, -2.0], "RPBE": [-9.2, -5.3, -2.6], "range": [1.5, 1.3, 1.0], "range_without_RPBE": [1.5, 1.3, 1.0]}}, "from_the_gas": {"about": "Of an ideal gas that is trapped at every collision, and then either leaves or takes this step, on 15 sites a nm². It assumes a free way to where the path begins, which may be a ready hole in the layer, so the real chance may be orders of magnitude lower.", "collisions_per_site_and_s_at_10_Pa": [8400.0, 7600.0, 7000.0], "log10_chance_per_collision_if_the_way_in_is_free": {"rev-vdW-DF2": [0.0, 0.0, 0.0], "r²SCAN+rVV10": [0.0, 0.0, 0.0], "optB88-vdW": [0.0, 0.0, -0.1], "RPBE": [-15.2, -13.7, -12.6], "range": [15.2, 13.7, 12.6], "range_without_RPBE": [0.0, 0.0, 0.1]}}}, "in_rev-vdW-DF2": {"apart": {"Si3H8*": "Si to 2 Ru and 1 Si; H to 1 Ru (×2); Si to 2 Ru", "SiH3SiH2*": "Si to 2 Ru and 2 Si; Si to 2 Ru; H to 1 Ru", "SiH3*": "Si to 2 Ru; H to 1 Ru"}, "along_the_path": {"before": {"eV_against_the_top_on_the_structures_mesh": -0.82, "parting_Si5–Si8_Å": 2.9, "bonded": "Si to 2 Ru and 1 Si (×2); H to 1 Ru (×2)"}, "top": {"eV_against_the_top_on_the_structures_mesh": 0.0, "parting_Si5–Si8_Å": 3.62, "bonded": "Si to 1 Ru and 1 Si; H to 1 Ru (×2); Si to 2 Ru and 1 Si"}, "after": {"eV_against_the_top_on_the_structures_mesh": -0.07, "parting_Si5–Si8_Å": 3.95, "bonded": "Si to 1 Ru and 1 Si; H to 1 Ru (×2); Si to 2 Ru and 1 Si"}}, "at_the_top": {"bonds_to_the_slab_Å": {"Si5–Si(s)": [2.4], "Si5–Ru(s)": [2.57], "H6–Ru(s)": [1.75], "Si8–Ru(s)": [2.42, 2.59], "Si8–Si(s)": [2.85], "H9–Ru(s)": [1.74]}, "own_bonds_Å": {"Si1–H2": 1.49, "Si1–H3": 1.49, "Si1–H4": 1.49, "Si1–Si5": 2.36, "Si5–H6": 1.65, "Si5–H7": 1.5, "Si8–H9": 1.65, "Si8–H10": 1.5, "Si8–H11": 1.5}, "bader_charge_e": 0.28, "bader_charges_e": {"Si1": 2.07, "Si5": 1.05, "Si8": 1.87}, "work_function_eV": {"the_layer_alone": 5.3, "with_it": 4.96}, "wavenumbers_cm-1": "17 102 117 127 172 184 199 209 294 349 424 444 484 515 527 631 655 692 747 849 909 917 938 1279 1377 1497 1578 2076 2117 2128 2153 2173 2203", "to_the_nearest_spectators_Å": ["H9–F(l) 2.24", "Si5–F(l) 2.88", "Si1–F(l) 3.21"], "structure_Å": "Si1 0.00 0.00 4.09; H2 0.90 -0.79 4.98; H3 -1.39 -0.52 4.19; H4 0.02 1.43 4.52; Si5 1.07 0.05 1.99; H6 0.53 1.56 1.60; H7 2.46 0.30 2.51; Si8 -1.87 -2.06 1.88; H9 -2.67 -3.47 1.57; H10 -2.96 -1.44 2.70; H11 -0.93 -2.69 2.87; Si(s) 1.66 -1.07 -0.05; Ru(s) 0.63 1.42 -0.14; Si(s) -3.50 -0.94 -0.16; Ru(s) -2.64 -3.44 -0.17; Ru(s) -1.01 -1.09 -0.16; F(l) -3.81 -4.66 3.08; F(l) 1.60 -2.58 3.05; F(l) -2.60 1.37 2.80"}}, "doubts": ["Some of these results are doubtful; see the notes after them."], "notes_on_the_results": {"doubts": ["On PET-MAD 23 of 56 starts of Si3H8* broke up, so it may split where it reaches the slab, as most of those starts put it in a ready hole in the layer. Its state is only the lowest that stayed whole.", "On PET-MAD 82 of 112 starts of Si3H8* on the clean face broke up, so it may split as it lands. Its state is only the lowest that stayed whole.", "SiH3SiH2* on the clean face is 0.63 eV higher in rev-vdW-DF2 in the lowest pose found with no bond past the usual limit.", "In rev-vdW-DF2 1 of 6 starts of SiH3SiH2* on the clean face didn't stay as they were. The lowest of those became SiH2SiH2* + H*, 0.37 eV above the given state, which may be short-lived.", "On a rigid slab the saddle has no imaginary mode, so its lowest one is left out of the rates.", "In rev-vdW-DF2 the minimum just after the top is shallow, and lies about 2.05 eV above the products' own states. The way on from there wasn't followed, so the barrier may be too low."]}, "run_times": ["a search for a fragment's layers with the learned potential PET-MAD (96 atoms): 1,677 s on 16 vCPUs (AMD EPYC).", "anneals by molecular dynamics, and relaxations with a learned potential, and not DFT (76 atoms): 158 s on one shared H100.", "relaxations with a learned potential, and not DFT (76 atoms): 2 s on one shared H100.", "rev-vdW-DF2 relaxation of a slab in our DFT code, 5 runs (76 atoms): 56 to 110 s each on 16 vCPUs (AMD EPYC, Intel Xeon).", "rev-vdW-DF2 single point on a slab in our DFT code, with a search for lower electronic states, 4 runs (76 to 87 atoms): 26 to 282 s each on 16 vCPUs (AMD EPYC, Intel Xeon).", "a search for a fragment's poses with the learned potential PET-MAD (75 atoms): 944 s on 16 vCPUs (AMD EPYC).", "a search for a step's saddles with the learned potential PET-MAD, 3 runs (75 to 87 atoms): 905 to 1,249 s each on 16 vCPUs (AMD EPYC, Intel Xeon).", "a search for a fragment's poses among spectators with the learned potential PET-MAD (87 atoms): 575 s on 16 vCPUs (AMD EPYC).", "rev-vdW-DF2 search for a saddle and its ends in our DFT code, with the learned potential PET-MAD choosing the steps, 2 runs (87 atoms): 395 to 514 s each on 16 vCPUs (Intel Xeon).", "r²SCAN+rVV10 single point on a slab in our DFT code, with a search for lower electronic states, 2 runs (76 to 87 atoms): 138 to 335 s each on 16 vCPUs (Intel Xeon).", "optB88-vdW single point on a slab in our DFT code, with a search for lower electronic states, 2 runs (76 to 87 atoms): 55 to 74 s each on 16 vCPUs (Intel Xeon).", "RPBE single point on a slab in our DFT code, with a search for lower electronic states, 2 runs (76 to 87 atoms): 37 to 45 s each on 16 vCPUs (Intel Xeon).", "rev-vdW-DF2 force constants of an adsorbate by finite differences in our DFT code, 2 runs (87 atoms): 434 to 777 s each on 16 vCPUs (AMD EPYC, Intel Xeon)."]}